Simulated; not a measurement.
{"formula": "La3IrPt2Sn3", "space_group": "P-62m", "property": "relaxed structure and formation energy", "method": {"name": "r²SCAN", "program": "our DFT code", "known_error": "On alloys and other crystals with few anions or none in our tests, it missed measured formation enthalpies by 0.05 eV per atom and volumes by 1.5% on average. Its competing phases and elements may have used any of our builds. Put on one zero, their energies agreed within 0.13 meV per atom in nine of ten, but about one magnetic run in fifty ended in another state."}, "notes": ["A learned potential took the relaxation's first steps, and DFT finished it. No distortion of lower symmetry was looked for, except any that an order of spins or orbitals brings, so the crystal may be unstable against one.", "The values with spin–orbit coupling rest on a further run, with no atom moved. All the others leave it out. In our tests on six compounds, our DFT code and VASP differed by 0.01 eV per atom on average in the coupling's effect on the formation energy.", "The hull is built from a list of measured and predicted phases of these elements, in the same method. Most of those were relaxed by a learned potential and then loosely by DFT, which in a few left the potential's cell as it was.", "In our tests the cohesive energies of 22 transition metals missed by 0.4 eV per atom on average, and a compound carries its elements' errors in proportion.", "The states at the Fermi level are averaged over about 0.1 eV.", "The formation energy is relative to double hcp La, fcc Ir, fcc Pt and grey Sn.", "Our list of phases has no other structure of this formula, so none was compared.", "r²SCAN puts grey tin, the reference for Sn, about 0.1 eV per atom too far below white tin, the metal (against the real difference in Mehl et al., arXiv:2010.07168). So a metal's formation energy can be about 0.1 eV too high for each Sn atom, as our fit to measured intermetallics also finds, with a wide scatter. That changes its energy above the hull only where elemental Sn is a competing phase."], "structure": {"cell": {"a": 7.663, "c": 4.184}, "sites": [["La", "3f", 0.4133, 0, 0], ["Ir", "1a", 0, 0, 0], ["Pt", "2d", "1/3", "2/3", 0.5], ["Sn", "3g", 0.7563, 0, 0.5]], "relaxed_in": "r²SCAN", "before_relaxation": {"source": "a calculated one from the Open Quantum Materials Database", "space_group": "P-62m", "cell": {"a": 7.659, "c": 4.209}, "sites": [["La", "3f", 0.4141, 0, 0], ["Ir", "1a", 0, 0, 0], ["Pt", "2d", "1/3", "2/3", 0.5], ["Sn", "3g", 0.7551, 0, 0.5]]}}, "values": {"formation_energy_eV_per_atom": -1.111, "energy_above_hull_meV_per_atom": 0, "cohesive_energy_eV_per_atom": 5.56, "band_gap_eV": 0.0, "states_at_fermi_level_per_eV_per_atom": 0.3, "unenhanced_sommerfeld_coefficient_mJ_per_K2_per_mol_of_atoms": 0.72, "density_g_per_cm3": 10.58, "volume_Å3_per_atom": 23.64, "magnetic_order": "none", "formation_energy_with_spin_orbit_eV_per_atom": -1.095, "band_gap_with_spin_orbit_eV": 0.0, "states_at_fermi_level_with_spin_orbit_per_eV_per_atom": 0.31, "dimensions_of_bonding": 3, "is_polar": false, "nearest_neighbours_Å": {"Ir–Sn": 2.8, "Pt–Sn": 2.96, "La–Pt": 3.12}, "neighbours": {"La": "4 Pt at 3.12 Å, 1 Ir at 3.17 Å, 6 Sn (2 at 3.36 and 4 at 3.46 Å) and 4 La at 4.00 Å", "Ir": "6 Sn at 2.80 Å and 3 La at 3.17 Å", "Pt": "3 Sn at 2.96 Å and 6 La at 3.12 Å", "Sn": "2 Ir at 2.80 Å, 2 Pt at 2.96 Å, 2 Sn at 3.23 Å and 6 La (2 at 3.36 and 4 at 3.46 Å)"}, "lowest_mixture_of_other_formulas": [{"formula": "LaPtSn", "space_group": "P-62m", "share_of_atoms": 0.667, "formation_energy_eV_per_atom": -1.159, "structure_is_from": "the Materials Project"}, {"formula": "LaIrSn", "space_group": "P-62m", "share_of_atoms": 0.333, "formation_energy_eV_per_atom": -0.883, "structure_is_from": "the Materials Project"}], "energy_above_that_mixture_meV_per_atom": -44}, "notes_on_the_results": {"notes": ["The relaxed crystal is itself among the listed phases, one from OQMD.", "No lower state came from starting with parallel spins."]}, "run_times": {"relaxation_and_ground_state": ["The learned potential PET-MAD, first guess at the structure, which DFT may not use (9 atoms): 11 s on 4 vCPUs (Intel Xeon).", "Our DFT code, r²SCAN single point, 5 runs (9 atoms): from 11 s (225 k-points, light settings) to 25 s (225 k-points, spin-polarised, light settings) on 4 vCPUs (AMD EPYC), summing to 1.7 min.", "Our DFT code, r²SCAN relaxation (9 atoms, 225 k-points, 5 steps): 24 s on 4 vCPUs (AMD EPYC).", "Our DFT code, r²SCAN single point with band energies (9 atoms, 250 k-points, bands at 120 k-points): 17 s on 16 vCPUs (AMD EPYC).", "Our DFT code, r²SCAN single point with density of states (9 atoms, 112 k-points, 896-point k-mesh for the density of states): 18 s on 4 vCPUs (AMD EPYC).", "Our DFT code, r²SCAN+SOC single point with density of states (9 atoms, 112 k-points, 896-point k-mesh for the density of states): 30 s on 16 vCPUs (AMD EPYC).", "Together these used 23 vCPU-minutes."]}}